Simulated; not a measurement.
{"formula": "Fr2LiYBr6", "space_group": "Fm-3m", "property": "relaxed structure and formation energy", "method": {"name": "r²SCAN+rVV10", "program": "dft", "known_error": "On compounds with a large volume per atom in our tests, it missed measured formation enthalpies by 0.06 eV per atom and volumes by 1.7% on average."}, "notes": ["A learned potential took the relaxation's first steps, and DFT finished it. No distortion of lower symmetry was looked for, except any that an order of spins or orbitals brings, so the crystal may be unstable against one.", "The values with spin–orbit coupling rest on a further run, with no atom moved. All the others leave it out.", "The hull is built from a list of measured and predicted phases of these elements, in the same method. Most of those were relaxed by a learned potential and then loosely by DFT, which in a few left the potential's cell as it was.", "Our list of phases has no other structure of this formula, so none was compared.", "Nearly all the compounds of Fr from which the hull is built are copies of like elements' compounds, so a missing competing phase is likelier than usual.", "Francium has no stable isotope, so this crystal is radioactive.", "The gap of a halide in r²SCAN+rVV10 is typically 25 to 35% too narrow, by our tests.", "With spin–orbit coupling a gap in r²SCAN+rVV10 is usually too narrow, so it needn't be nearer the real one than the gap without."], "structure": {"cell": {"a": 11.024}, "sites": [["Fr", "8c", 0.25, 0.25, 0.25], ["Li", "4a", 0, 0, 0], ["Y", "4b", 0.5, 0.5, 0.5], ["Br", "24e", 0.248, 0, 0]], "relaxed_in": "r²SCAN+rVV10", "before_relaxation": {"source": "a guess, made by putting other elements into another crystal's structure, with its cell estimated from like compounds, by learned potentials and a fit to DFT's volumes", "space_group": "Fm-3m", "cell": {"a": 11.191}, "sites": [["Fr", "8c", 0.25, 0.25, 0.25], ["Li", "4a", 0, 0, 0], ["Y", "4b", 0.5, 0.5, 0.5], ["Br", "24e", 0.248, 0, 0]]}}, "values": {"formation_energy_eV_per_atom": -2.078, "energy_above_hull_meV_per_atom": 0, "band_gap_eV": 4.55, "gap_is_direct": true, "least_direct_gap_eV": 4.55, "density_g_per_cm3": 5.06, "volume_Å3_per_atom": 33.5, "magnetic_order": "none", "formation_energy_with_spin_orbit_eV_per_atom": -2.074, "band_gap_with_spin_orbit_eV": 4.44, "least_direct_gap_with_spin_orbit_eV": 4.44, "dimensions_of_bonding": 3, "is_polar": false, "nearest_neighbours_Å": {"Li–Br": 2.73, "Y–Br": 2.78, "Fr–Br": 3.9}, "neighbours": {"Fr": "12 Br at 3.90 Å [FrBr₁₂ cuboctahedron]", "Li": "6 Br at 2.73 Å [LiBr₆ octahedron]", "Y": "6 Br at 2.78 Å [YBr₆ octahedron]", "Br": "1 Li at 2.73 Å, 1 Y at 2.78 Å and 4 Fr at 3.90 Å"}, "lowest_mixture_of_other_formulas": [{"formula": "Fr3Y2Br9", "space_group": "R-3c", "share_of_atoms": 0.467, "formation_energy_eV_per_atom": -2.152, "structure_is_by_analogy": true}, {"formula": "Fr3YBr6", "space_group": "C2/c", "share_of_atoms": 0.333, "formation_energy_eV_per_atom": -2.113, "structure_is_by_analogy": true}, {"formula": "LiBr", "space_group": "Fm-3m", "share_of_atoms": 0.2, "formation_energy_eV_per_atom": -1.736, "structure_is_from": "the Materials Project"}], "energy_above_that_mixture_meV_per_atom": -22}, "notes_on_the_results": {"notes": ["Through its 6 Br, Li shares corners with 6 Y. Through its 6 Br, Y shares corners with 6 Li. That count leaves out Fr.", "The formation energy is relative to bcc Fr (a calculated form, as the solid has never been made), bcc Li, hcp Y (ferromagnetic in r²SCAN+rVV10, unlike the real metal; the moments lower that metal by about 40 meV per Y atom) and solid Br₂.", "The relaxed crystal is itself among the listed phases, one built by analogy with a form of Cs₂LiYBr₆.", "No moments survive from a start with parallel spins.", "The band gap is direct, at Γ."]}, "run_times": {"relaxation_and_ground_state": ["The learned potential PET-MAD, first guess at the structure, which DFT may not use (10 atoms): 11 s on 4 vCPUs (AMD EPYC).", "r²SCAN+rVV10 single point, 3 runs (10 atoms): from 16 s (16 k-points) to 39 s (3×3×3 k-mesh, spin-polarised) on 4 vCPUs (Intel Xeon), summing to 76 s.", "r²SCAN+rVV10 relaxation (10 atoms, 3×3×3 k-mesh, 5 steps): 89 s on 4 vCPUs (Intel Xeon).", "r²SCAN+rVV10 single point with band energies, 2 runs (10 atoms, 3×3×3 k-mesh): 16 s (bands at 2 k-points) and 31 s (bands at 20 k-points) on 4 vCPUs (Intel Xeon).", "r²SCAN+rVV10+SOC single point with band energies, 2 runs (10 atoms, 16 k-points): 43 s (bands at 6 k-points) and 98 s (with a search for the band edges over many further k-points) on 16 vCPUs (Intel Xeon).", "Together these used 52 vCPU-minutes."]}}